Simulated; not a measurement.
{"formula": "Cs4PbBr6", "space_group": "R-3c", "property": "the optical frequencies, with the atoms that move in each", "method": {"name": "lattice dynamics at Γ, starting from the crystal as relaxed in PBEsol", "program": "our DFT code", "run_in": "PBEsol", "as_run": ["Our DFT code calculated the vibrations at Γ by perturbation theory in PBEsol, for the relaxed crystal."], "in_general": "The harmonic frequencies at the zone centre of the primitive cell are calculated in the ground state's own method and magnetic order, for a metal or an insulator. They leave out the longitudinal shift, anharmonicity and the rest of the zone, so they can't show that a crystal is stable. Against 15 or more crystals' measurements, r²SCAN's and HSE06's highest frequency was typically 2 or 3% off, more if soft. Our DFT code gives the force constants, or VASP the forces on displaced atoms, from which our own scripts take them. The scripts impose the crystal's symmetry and the acoustic sum rule, and find the modes."}, "notes": ["Our DFT code calculated the vibrations at Γ by perturbation theory in PBEsol, for the relaxed crystal."], "values": {"lowest_optical_vibration_at_Γ_in_cm⁻¹": 20, "highest_vibration_at_Γ_without_the_longitudinal_shift_in_cm⁻¹": 122}, "structure": {"cell": {"a": 13.596, "c": 17.144}, "sites": [["Cs", "6a", 0, 0, 0.25], ["Cs", "18e", 0.3771, 0, 0.25], ["Pb", "6b", 0, 0, 0], ["Br", "36f", 0.0291, 0.1935, 0.3981]], "relaxed_in": "PBEsol", "starting_structure": "a measured one from the Crystallography Open Database"}, "notes_on_the_results": {"notes": ["Optical vibrations at Γ in cm⁻¹, each with the element that has the largest share of its kinetic energy: 20 (×2, 66% Cs), 33 (×2, 46% Br), 34 (79% Cs), 36 (42% Pb), 37 (×2, 66% Cs), 38 (52% Cs), 39 (×2, 80% Cs), 40 (80% Cs), 42 (59% Br), 42 (×2, 96% Cs), 43 (50% Cs), 45 (×2, 60% Cs), 46 (×2, 73% Cs), 49 (55% Br), 50 (62% Br), 51 (57% Cs), 53 (×2, 52% Cs), 54 (80% Br), 55 (×2, 75% Cs), 58 (×2, 77% Br), 58 (62% Cs), 60 (70% Br), 61 (×2, 83% Br), 64 (×2, 64% Br), 66 (×2, 66% Br), 68 (85% Cs), 71 (×2, 88% Br), 73 (×2, 96% Br), 78 (×2, 71% Br), 79 (×2, 74% Br), 83 (99% Br), 83 (98% Br), 84 (55% Br), 91 (55% Cs), 92 (×2, 50% Pb), 98 (37% Pb), 101 (50% Br), 102 (×2, 99% Br), 106 (×2, 55% Br), 107 (×2, 97% Br), 120 (99% Br), 122 (100% Br). In a polar crystal these are the transverse frequencies.", "Each element's frequency in cm⁻¹, if one of its atoms moved in every primitive cell, all in step, with the other atoms held, as a root mean square over sites and directions: Cs 52, Pb 73 and Br 75. The root mean square of all the frequencies at Γ, with the three acoustic ones as zero, is 68 cm⁻¹."]}, "run_times": {"this_calculation": ["Our DFT code, PBEsol DFPT Γ-point phonons with their ground state (22 atoms, 3×3×3 k-mesh): 62 s on 16 vCPUs (Intel Xeon)."]}}